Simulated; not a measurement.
{"formula": "La4Sn2O", "space_group": "I4/mmm", "property": "phonon-limited electrical resistivity", "method": {"name": "An attempt at harmonic phonons and their coupling to each spin's electrons by linear response in PBEsol, without spin–orbit coupling", "program": "dft", "known_error": "It leaves out magnons and disorder of the spins, and in our tests it gave 0.24 to 0.79 times the measured resistivities of seven magnets that are ordered at 300 K, and Fe's current a polarisation of 21%, against 77% measured in a film (arXiv:2412.20531)."}, "notes": ["It's in PBEsol since we don't run r²SCAN's linear response on magnets.", "The remaining notes are on the crystal's structure and ground state.", "r²SCAN can give a metal moments that are too large, or that the real one lacks, and can choose the wrong order."], "structure": {"cell": {"a": 4.851, "c": 17.877}, "sites": [["La", "4c", 0, 0.5, 0], ["La", "4e", 0, 0, 0.1767], ["Sn", "4e", 0, 0, 0.3624], ["O", "2a", 0, 0, 0]], "relaxed_in": "r²SCAN", "starting_structure": "a calculated one from the Alexandria database"}, "values": {"resistivity_300K_microohm_cm": null}, "ground_state": {"method": "r²SCAN", "program": "dft", "energy_above_hull_meV_per_atom": 34, "magnetic_order": "ferromagnetic"}, "notes_on_the_results": {"notes": ["No value is given. PBEsol loses its moments, so the response would be of another state than the ground state's. Either state may be the real one."]}, "run_times": {"this_property": ["PBEsol single point, 3 runs (7 atoms): from 8 s (75 k-points, spin-polarised) to 15 s (400 k-points, spin-polarised) on 4 vCPUs (AMD EPYC), summing to 32 s.", "PBEsol relaxation (7 atoms, 243 k-points, spin-polarised, 10 steps): 19 s on 16 vCPUs (AMD EPYC).", "Together these used 7.2 vCPU-minutes."]}}